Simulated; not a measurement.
{"formula": "Ba2BiAs", "space_group": "Cmcm", "property": "Bader charges", "method": {"name": "r²SCAN+rVV10, with Bader's analysis of the density", "program": "our DFT code", "known_error": "In our tests on over 100 crystals, our DFT code's and VASP's mean charges of an element differed by 0.01 e in the median, and by about 0.3 e at most, in perchlorates, where our DFT code's match a calculation with all the electrons."}, "notes": ["A Bader charge is not an oxidation state: in a salt it's usually smaller, and in an alloy it also counts how the atoms share the space.", "Our own script averages the atoms' charges, and gives any maximum of the density on a bond between two like atoms of a non-metal or metalloid to those atoms.", "Electrons between the atoms, as in an electride, count as an atom's unless the density has a maximum there.", "The values leave out spin–orbit coupling."], "caution": "The crystal's structure or ground state is in some doubt; see the notes after the results.", "values": {"mean_charges_e": {"Ba": 1.25, "Bi": -1.05, "As": -1.44}, "mean_basin_volumes_Å3": {"Ba": 30.0, "Bi": 47.2, "As": 41.7}}, "structure": {"cell": {"a": 4.752, "b": 14.203, "c": 8.828}, "sites": [["Ba", "8f", 0, 0.1276, 0.0067], ["Bi", "4c", 0, 0.5001, 0.25], ["As", "4c", 0, 0.6978, 0.25]], "relaxed_in": "r²SCAN+rVV10", "starting_structure": "a calculated one from the Alexandria database"}, "ground_state": {"method": "r²SCAN+rVV10", "program": "our DFT code", "energy_above_hull_meV_per_atom": 76, "magnetic_order": "none"}, "notes_on_the_results": {"notes": ["The remaining notes are on the crystal's structure and ground state.", "The ground state's bands, in r²SCAN+rVV10, touch or overlap only slightly, and that functional can close a real gap.", "Spin–orbit coupling takes the ground state's density of states at the Fermi level from 0.13 to 0.08 per eV per atom."]}, "run_times": {"this_property": ["Our DFT code, r²SCAN+rVV10 single point with Bader charges (8 atoms, 288 k-points): 76 s on 4 vCPUs (Intel Xeon)."]}}